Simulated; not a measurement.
{"formula": "BaGeB2S6", "space_group": "P1", "property": "large polarons", "method": {"name": "r²SCAN, by Fröhlich's model and Feynman's solution of it, from the band masses, the Born charges and the vibrations at Γ", "program": "dft", "known_error": "In our tests on six simple semiconductors and halides, the electrons' coupling lay within 20% of the value that follows from measurements in five (listed by Devreese, arXiv:cond-mat/0004497) and was half of it in CuCl (whose measured phonon we took from memory), and holes, edges of d or f bands and compounds of Pb, Bi or Po weren't tested."}, "notes": ["Masses are in electron masses, at the polar phonons' energy from each band edge, and α is the Fröhlich coupling. The model leaves out short-range forces, which can trap a carrier whatever its α.", "Here k is in the reciprocal vectors of the cell that is given.", "The remaining notes are on the crystal's structure and ground state.", "The gap in r²SCAN is typically 20 to 30% too narrow, by our tests."], "structure": {"cell": {"a": 5.808, "b": 5.972, "c": 6.098, "alpha": 103.01, "beta": 98.23, "gamma": 100.74}, "sites": [["Ba", "1a", 0, 0, 0], ["Ge", "1a", 0.5357, 0.7843, 0.3986], ["B", "1a", 0.3787, 0.5214, 0.799], ["B", "1a", 0.8047, 0.3826, 0.5618], ["S", "1a", 0.108, 0.2837, 0.5994], ["S", "1a", 0.2628, 0.562, 0.0903], ["S", "1a", 0.4233, 0.8278, 0.7372], ["S", "1a", 0.6011, 0.1292, 0.3068], ["S", "1a", 0.6758, 0.4229, 0.8352], ["S", "1a", 0.8702, 0.6635, 0.451]], "relaxed_in": "r²SCAN", "starting_structure": "a guess, made by putting other elements into another crystal's structure, and relaxing or resizing it with learned potentials"}, "values": {"electron_frohlich_coupling": 2.18, "electron_polaron_binding_meV": 58, "electron_polaron_mass_m_e": 1.9, "hole_frohlich_coupling": null, "hole_polaron_binding_meV": null, "hole_polaron_mass_m_e": null, "mean_longitudinal_polar_phonon_meV": 26}, "ground_state": {"method": "r²SCAN", "program": "dft", "energy_above_hull_meV_per_atom": 0, "magnetic_order": "none"}, "notes_on_the_results": {"notes": ["ε∞ is 5.73 and ε₀ is 10.4, and 1/ε∞ − 1/ε₀, as a mean over directions, is 0.0783. The longitudinal polar modes that screen most lie between 11 and 81 meV. One mean stands for them only roughly.", "Electrons, at a point near k = (0.19, −0.37, 0.38): the conductivity mass is 1.1, and α uses ⟨√m⟩² = 1.3. Summed over the polar modes, α is 2.18, and with a mean phonon of 26 meV the length √(ħ/2mω) is 10.6 Å. The polaron is bound by 58.4 meV, and its mass is 1.9. With the band's anisotropy, the coupling is taken to add to the polaron's mass as α = 2.60 would in a round band. By direction and band, the masses run from about 0.60 to 3.9 or more, so one mass stands for them only roughly. Another valley at a point near k = (0.45, 0.24, −0.49), 0.10 eV further from the gap, is left out.", "Holes, at a point near k = (0.28, 0.19, 0.3): the conductivity mass is 2.3, and α uses ⟨√m⟩² = 2.6. Summed over the polar modes, α is 3.09, and with a mean phonon of 26 meV the length √(ħ/2mω) is 7.5 Å. The polaron is bound by 84.2 meV, and its mass is 5.2. With the band's anisotropy, the coupling is taken to add to the polaron's mass as α = 3.72 would in a round band. By direction and band, the masses run from about 1.2 to 6.0 or more, so one mass stands for them only roughly. None of these numbers for the holes counts as a value, since in r²SCAN another valley at Γ, or a flat stretch of the band, lies within 0.05 eV of their edge, and the model leaves that out."]}, "run_times": {"this_property": ["r²SCAN DFPT Γ-point phonons, permittivity and Born charges with their ground state (10 atoms, 48 k-points, further k-points of its own for the field's response): 49 s on 16 vCPUs (Intel Xeon).", "r²SCAN single point with band energies, 2 runs (10 atoms, 48 k-points, bands at 393 k-points): 14 to 26 s each on 16 vCPUs.", "r²SCAN single point with band energies, 8 runs (10 atoms, 48 k-points): from 8 s (bands at 7 k-points) to 26 s (bands at 51 k-points) on 4 vCPUs (Intel Xeon), summing to 1.8 min.", "Together these used 31 vCPU-minutes."]}}